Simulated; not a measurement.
{"formula": "PbO2", "space_group": "I4_1/amd", "property": "electric field gradients and quadrupole couplings", "method": {"name": "r²SCAN", "program": "dft", "known_error": "In our tests on 74 crystals, 83 quadrupole couplings of various elements lay typically 10% from the measured ones, and within 25% four times in five, though small ones can be far off."}, "notes": ["The gradients are for atoms at rest. Vzz is the tensor's principal value of largest size. A coupling is the size of eQVzz/h, for the isotope's tabulated quadrupole moment Q (Stone, IAEA, INDC(NDS)-0833, 2021).", "Spin–orbit coupling is left out, which can move the gradients at and beside Pb. In our tests it moved some heavy elements' by next to nothing, and Bi's in Bi₂Se₃ by over half.", "We haven't compared a gradient at Pb with measurement, so the known error doesn't cover it."], "caution": "The crystal's structure or ground state is in some doubt; see the notes after the results.", "values": {"sites": {"Pb": {"Vzz_1e21_V_per_m2": -10.6, "asymmetry": 0.0}, "O": {"Vzz_1e21_V_per_m2": -12.6, "asymmetry": 0.25, "Vzz_axis": "at right angles to c", "isotope": "17O", "quadrupole_coupling_size_MHz": 7.8, "highest_NQR_line_MHz": 2.31}}}, "structure": {"origin_choice": 2, "cell": {"a": 4.229, "c": 10.743}, "sites": [["Pb", "4a", 0, 0.75, 0.125], ["O", "8e", 0, 0.25, 0.0771]], "relaxed_in": "r²SCAN", "starting_structure": "a calculated one from the Open Quantum Materials Database"}, "ground_state": {"method": "r²SCAN", "program": "dft", "energy_above_hull_meV_per_atom": 76, "magnetic_order": "none"}, "notes_on_the_results": {"notes": ["By Löwdin's projections, O's p orbital along the axis of Vzz holds 1.88 electrons, and the two across it 1.54 each on average. These counts move charge from anions to cations, so they compare only between sites with like neighbours, and to about 0.03 electron. In our tests such counts followed large changes of a gradient, but not always those of about 10%.", "The remaining notes are on the crystal's structure and ground state.", "The crystal lies 76 meV per atom above another structure of this formula, a measured one (COD 9014175) in space group P4_2/mnm.", "In r²SCAN, a gap as narrow as this crystal's is often half the real one, or less."]}, "run_times": {"this_property": ["r²SCAN single point with electric field gradients (6 atoms, 400 k-points): 5 s on 4 vCPUs (AMD EPYC).", "r²SCAN single point (6 atoms, 400 k-points): 6 s on 4 vCPUs (AMD EPYC).", "Together these used 44 vCPU-seconds."]}}